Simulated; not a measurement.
{"formula": "KTl2BS3", "space_group": "P2_1/m", "property": "electric field gradients and quadrupole couplings", "method": {"name": "r²SCAN+rVV10", "program": "dft", "known_error": "In our tests on 74 crystals, 83 quadrupole couplings of various elements lay typically 10% from the measured ones, and within 25% four times in five, though small ones can be far off."}, "notes": ["The gradients are for atoms at rest. Vzz is the tensor's principal value of largest size. A coupling is the size of eQVzz/h, for the isotope's tabulated quadrupole moment Q (Stone, IAEA, INDC(NDS)-0833, 2021). A site's number counts its element's sites in the structure's order.", "Spin–orbit coupling is left out, which can move the gradients at and beside Tl. In our tests it moved some heavy elements' by next to nothing, and Bi's in Bi₂Se₃ by over half.", "We haven't compared a gradient at Tl with measurement, so the known error doesn't cover it.", "The remaining notes are on the crystal's structure and ground state.", "The gap in r²SCAN+rVV10 is typically 20 to 30% too narrow, by our tests.", "With spin–orbit coupling a gap in r²SCAN+rVV10 is usually too narrow, so it needn't be nearer the real one than the gap without."], "caution": "Some of these results are doubtful; see the notes after them.", "values": {"sites": {"K": {"Vzz_1e21_V_per_m2": 1.11, "asymmetry": 0.63, "isotope": "39K", "quadrupole_coupling_size_MHz": 1.61, "highest_NQR_line_MHz": 0.857}, "Tl": {"Vzz_1e21_V_per_m2": 11.7, "asymmetry": 0.97}, "B": {"Vzz_1e21_V_per_m2": 2.28, "asymmetry": 0.11, "Vzz_axis": "at 90° to its shortest bond (to S)", "isotope": "11B", "quadrupole_coupling_size_MHz": 2.24, "highest_NQR_line_MHz": 1.12}, "S1": {"Vzz_1e21_V_per_m2": 5.53, "asymmetry": 0.55, "isotope": "33S", "quadrupole_coupling_size_MHz": 9.28, "highest_NQR_line_MHz": 4.87}, "S2": {"Vzz_1e21_V_per_m2": -6.74, "asymmetry": 0.92, "isotope": "33S", "quadrupole_coupling_size_MHz": 11.3, "highest_NQR_line_MHz": 6.41}}}, "structure": {"cell": {"a": 5.5, "b": 9.562, "c": 6.628, "beta": 96.9}, "sites": [["K", "2e", 0.2031, 0.25, 0.0495], ["Tl", "4f", 0.257, 0.5494, 0.6594], ["B", "2e", 0.6038, 0.25, 0.7395], ["S", "2e", 0.3298, 0.25, 0.5512], ["S", "4f", 0.2678, 0.5844, 0.1661]], "relaxed_in": "r²SCAN+rVV10", "starting_structure": "a calculated one, made by putting other elements into a structure from the Materials Project or the Crystallography Open Database and relaxing it with the learned potential PET-OMat"}, "ground_state": {"method": "r²SCAN+rVV10", "program": "dft", "energy_above_hull_meV_per_atom": 5, "magnetic_order": "none"}, "notes_on_the_results": {"notes": ["By Löwdin's projections, B's p orbital along the axis of Vzz holds 0.66 electrons, and the two across it 0.83 each on average. These counts move charge from anions to cations, so they compare only between sites with like neighbours, and to about 0.03 electron. In our tests an imbalance of under 0.2 electron followed the gradient poorly.", "Where the asymmetry is near 1, Vzz's sign and axis say little."]}, "run_times": {"this_property": ["r²SCAN+rVV10 single point with electric field gradients (14 atoms, 120 k-points): 12 s on 16 vCPUs (Intel Xeon).", "r²SCAN+rVV10 single point (14 atoms, 120 k-points): 13 s on 16 vCPUs (Intel Xeon).", "Together these used 6.7 vCPU-minutes."]}}